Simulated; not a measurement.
{"formula": "C2H2AgClN2S2", "space_group": "P2_12_12_1", "property": "refractive index and optical absorption", "method": {"name": "r²SCAN+rVV10 by independent particles, moved to HSE06's gap, without excitons, local fields, phonons or spin–orbit coupling", "program": "dft", "known_error": "In our tests on 54 crystals with direct gaps over 1.2 eV, it missed the refractive index measured below the gap by 3% on average, while Abbe numbers were about a quarter too high, and absorption near the edge was often only half the measured."}, "notes": ["Local fields would lower the index and the absorption most for light polarised perpendicular to its layers. In our tests on four layered semiconductors, that index less the one within the layers was 0.2 to 0.6 too high, so a large birefringence may be half the real one, and a small one many times too small or of the wrong sign.", "The onsets share the error of HSE06's gap. In our tests on 80 compounds of Cu or Ag, HSE06 missed the measured gap by 0.35 eV on average, and was usually too narrow.", "Coordinates of k are in the reciprocal axes of the conventional cell.", "The remaining notes are on the crystal's structure and ground state.", "r²SCAN+rVV10 puts Cu's and Ag's filled d levels too high, so such a compound's gap is typically 0.6 to 1.1 eV too narrow, and can close."], "structure": {"cell": {"a": 3.854, "b": 8.415, "c": 18.493}, "sites": [["Ag", "4a", 0.035, 0.0306, 0.1881], ["C", "4a", 0.0315, 0.0264, 0.9415], ["C", "4a", 0.2266, 0.3537, 0.6482], ["N", "4a", 0.0465, 0.8799, 0.962], ["N", "4a", 0.099, 0.2855, 0.5887], ["H", "4a", 0.1313, 0.1227, 0.974], ["H", "4a", 0.0963, 0.1645, 0.58], ["S", "4a", 0.0775, 0.74, 0.2181], ["S", "4a", 0.1583, 0.5565, 0.6422], ["Cl", "4a", 0.0245, 0.4129, 0.9048]], "relaxed_in": "r²SCAN+rVV10", "starting_structure": "a measured one from the Crystallography Open Database"}, "values": {"refractive_index_at_long_wavelengths": 2.01, "electronic_permittivity": 4.03, "refractive_index_at_589_nm": 2.08, "refractive_index_at_589_nm_by_polarisation": {"along a": 1.88, "along b": 2.2, "along c": 2.15}, "birefringence_at_long_wavelengths": 0.285, "birefringence_at_589_nm": 0.321, "abbe_number": 18, "onset_of_direct_absorption_at_1_per_μm_eV": 3.78, "onset_above_band_gap_eV": 0.27, "onset_of_direct_absorption_at_10_per_μm_eV": 3.83, "direct_absorption_at_589_nm_per_μm": 0, "efficiency_of_an_ideal_solar_cell_0.5_μm_thick_by_direct_absorption_percent": 0.3}, "ground_state": {"method": "r²SCAN+rVV10", "program": "dft", "energy_above_hull_meV_per_atom": 237, "magnetic_order": "none"}, "notes_on_the_results": {"notes": ["Every transition is moved up by 0.91 eV, which makes the least direct gap 3.78 eV, as in HSE06. The band gap in HSE06 is 3.51 eV, and without phonons nothing is absorbed between the two.", "The transition across r²SCAN+rVV10's least direct gap, at a point near k = (0.17, 0, 0), is weak: its Kane energy 2|p|²/m is 0.23 eV, as a mean over polarisations (0.06 along a, 0.49 along b and 0.12 along c). That is summed over the 2 transitions within about 0.03 eV of the lowest. The first transition at that point whose mean Kane energy is 1 eV or more lies 2.05 eV higher. But absorption is strong just above that gap, so the transition across the least direct gap doesn't describe the edge.", "The polarisations' onsets lie close together: their spread, from where one reaches 1 per μm to where all do, is 0.02 eV.", "Up to 11 eV, the mean ε₂, smoothed by 0.1 eV, has 5 peaks, of which the lowest in energy and the most prominent are 3.2 at 4.3 eV, 2.9 at 4.9 eV, 4.3 at 7.3 eV and 4.4 at 10.7 eV."]}, "run_times": {"this_property": ["HSE06 single point with band energies (40 atoms, 24 k-points, bands at 5 k-points): 49 s on 32 vCPUs (AMD EPYC).", "r²SCAN+rVV10 single point with independent-particle optics (40 atoms, 36 k-points, 18-point k-mesh for the optics, 241 bands, k·p interpolation between the k-points): 47 s on 16 vCPUs (AMD EPYC).", "r²SCAN+rVV10 single point with independent-particle optics (40 atoms, 36 k-points, 1 k-point for the optics, 64 empty bands): 37 s on 16 vCPUs (AMD EPYC).", "Together these used 49 vCPU-minutes."]}}